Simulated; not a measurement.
{"material": "amorphous Ta₃₂Zr₃₁Hf₂₅Si₁₂ oxide", "nominal_atomic_percent": {"Hf": 7.91, "O": 68.35, "Si": 3.8, "Ta": 10.13, "Zr": 9.81}, "how_its_cells_were_made": "The learned potential PET-MAD-S 1.6 cooled 6 melts of about 100 atoms (starting temperature 4200 to 4400 K) at 93 to 98 K/ps, with its pressure corrected to DFT's, to 45% of their starting temperature, and then to 300 K in a few ps. VASP, in r²SCAN+rVV10 without spin, then relaxed each glass's atoms and volume at 0 K. Springs kept the hot anions from pairing. So fast a quench leaves more disorder than a real glass has, and the composition may really crystallise or unmix.", "cell": "Number 6 of 6. One cell's values scatter about the glass's.", "atoms_in_the_cell": {"Hf": 8, "O": 69, "Si": 4, "Ta": 10, "Zr": 10}, "structure": {"method": "A learned potential's quench, last relaxed in r²SCAN+rVV10 by our DFT code.", "cubic_cell_side_angstrom": 11.089, "positions_angstrom": {"Hf": [[0.03, 6.99, 9.43], [3.66, 6.64, 7.4], [10.53, 1.33, 7.33], [7.5, 2.19, 10.02], [6.79, 2.4, 4.2], [6.17, 4.37, 7.53], [3.85, 3.49, 5.49], [1.3, 9.16, 6.41]], "O": [[9.31, 6.18, 8.88], [4.91, 5.4, 6.06], [6.76, 6.45, 3.72], [1.16, 0.09, 7.35], [3.46, 10.76, 9.16], [7.07, 0.26, 9.11], [4.01, 9.07, 0.05], [0.16, 0.51, 10.15], [1.55, 5.85, 8.97], [1.07, 3.57, 10.65], [0.4, 6.58, 4.11], [3.22, 8.18, 8.66], [7.54, 9.78, 1.41], [9.84, 4.7, 2.82], [8.61, 9.89, 3.6], [3.58, 3.82, 10.22], [5.01, 0.47, 7.01], [0.57, 2.65, 8.46], [3.15, 10.04, 6.36], [6.83, 3.48, 2.4], [2.59, 1.82, 5.32], [2.55, 4.74, 6.87], [10.23, 6.17, 0.14], [6.92, 4.55, 9.58], [4.59, 6.58, 11.0], [6.97, 9.88, 7.07], [3.31, 7.8, 2.14], [9.32, 1.95, 8.93], [6.71, 0.55, 5.22], [2.13, 10.55, 1.29], [10.49, 9.69, 5.73], [1.12, 0.19, 3.71], [8.42, 1.15, 0.39], [8.34, 8.89, 8.91], [5.83, 2.69, 10.98], [10.99, 4.43, 5.73], [4.74, 2.77, 3.8], [8.88, 7.27, 2.54], [9.11, 3.59, 10.73], [2.63, 4.7, 4.33], [4.76, 4.53, 1.4], [5.63, 9.08, 9.21], [7.43, 5.78, 0.71], [10.9, 2.26, 1.15], [3.35, 2.46, 7.71], [1.46, 8.97, 4.47], [0.31, 8.6, 2.17], [6.42, 1.04, 2.48], [9.08, 10.99, 7.35], [4.93, 7.97, 6.42], [2.91, 2.45, 1.59], [8.77, 1.7, 3.49], [5.81, 3.02, 5.99], [1.94, 7.17, 6.35], [5.86, 7.98, 1.73], [4.2, 10.29, 3.85], [6.43, 8.79, 4.45], [7.4, 5.65, 6.92], [1.28, 5.23, 1.75], [8.0, 4.06, 4.56], [10.18, 10.87, 1.87], [0.53, 8.53, 10.47], [8.66, 2.1, 6.28], [4.7, 5.39, 8.62], [8.4, 7.83, 5.99], [0.82, 2.85, 3.46], [6.77, 2.45, 8.13], [10.87, 8.26, 7.76], [11.03, 1.71, 5.42]], "Si": [[1.25, 1.6, 4.44], [4.04, 9.25, 9.55], [6.98, 9.77, 8.74], [4.44, 7.79, 0.99]], "Ta": [[3.17, 0.57, 7.52], [5.1, 4.77, 10.67], [7.3, 0.94, 7.0], [1.33, 5.54, 5.34], [8.63, 5.37, 10.42], [9.19, 9.0, 7.1], [7.37, 8.45, 2.8], [10.71, 2.28, 10.32], [8.21, 0.36, 2.08], [1.32, 3.37, 1.57]], "Zr": [[10.9, 6.55, 2.19], [9.83, 3.28, 4.43], [10.65, 9.84, 3.63], [0.44, 10.15, 0.49], [2.18, 3.92, 8.81], [6.51, 6.9, 5.63], [5.16, 9.99, 5.54], [7.84, 5.15, 2.69], [4.97, 2.57, 1.78], [2.66, 9.53, 2.92]]}}, "density": {"method": "The volume that VASP's r²SCAN+rVV10 gave after the learned potential's quench.", "known_error": "It was 4% from the measured density (root mean square) in 45 oxide glasses and dense films.", "g_per_cm3": 6.53}, "thermal_conductivity": {"method": "Calculated by the harmonic theory of Allen and Feldman, in r²SCAN+rVV10 without spin, by our plane-wave PAW DFT code. That relaxed the cell's atoms again at its volume, to 0.003 eV/Å, and found its force constants by perturbation theory, at 500 eV and Γ. They were interpolated to 4×4×4 wavevectors, with the long-ranged forces of the Born charges. A mode's diffusivity sums its couplings to the others by the heat flux, and we gave that sum's delta function a Gaussian's standard deviation of 1.2 meV, which is four spacings of the lower half of the modes. The modes have Bose–Einstein statistics, and the structure is frozen at every temperature. Anharmonicity, the long free paths of sound waves, any electrons' heat and a film's interfaces are left out.", "known_error": "It usually reads low, and it failed its check on films. For about 55 bulk oxide glasses at room temperature, it gave a median 0.8 of the measured value, and 0.65 to 1.1 for eight in ten. About a quarter of those were measured as diffusivities, which we multiplied by our own heat capacities. For 19 oxide and nitride films the median was 0.8 too, but that range was 0.5 to 1.6, and it predicted the changes between one laboratory's films no better than assuming none. In–Zn and In–Ga–Zn oxides read 0.45 to 0.75, and no oxide of Hf or Zr could be checked. Other temperatures are nearly unchecked, and the cold values can be much lower still, as Si₃N₄'s was at 100 K.", "at_300_k_w_per_m_k": 0.719, "along_x_y_and_z_at_300_k_w_per_m_k": [0.735, 0.718, 0.705], "by_temperature_w_per_m_k": {"100 K": 0.361, "150 K": 0.494, "200 K": 0.593, "250 K": 0.666, "300 K": 0.719, "400 K": 0.788, "500 K": 0.828, "600 K": 0.852}}, "dielectric_response": {"method": "Perturbation theory in r²SCAN+rVV10 by our DFT code, on a shifted 2×2×2 mesh, with the ions' part from the harmonic modes at Γ. One soft mode can dominate that part in a cell.", "known_error": "These weren't themselves checked against measurements. In 356 oxide cells both constants were a median 2% above those of a method in VASP, whose static constant erred by about 25% against measured oxides. That one was 1.6 to 1.8 times too high for five of nine films with much La or Zr, and only 0.4 to 0.6 of the four highest measured constants, those of Nb₂O₅, SrTa₂O₆, LaLuO₃ and a bismuth borate.", "electronic_dielectric_constant": 3.97, "static_dielectric_constant": 15.2, "mean_born_charges_e": {"Hf": 4.94, "O": -2.34, "Si": 3.71, "Ta": 5.57, "Zr": 5.13}}, "run_times": ["r²SCAN+rVV10 relaxation, perturbation theory with a field and Allen–Feldman sums in our DFT code (101 atoms): 654 s on 16 vCPUs (AMD EPYC)."]}